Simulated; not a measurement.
{"formula": "WMn2", "space_group": "P6_3/mmc", "property": "orbital make-up of the electronic states", "method": {"name": "r²SCAN, with Löwdin's projections of the states", "program": "our DFT code", "known_error": "In our tests on 61 crystals, our DFT code and VASP agreed within 0.05 eV on a centre and 1 point on a share nine times in ten, but another choice of orbitals often changes a share by 10 to 60% of itself, and typically moves a centre by 0.1 eV, or by 0.3 for an early metal's d and 0.7 for a metal's p."}, "notes": ["Our DFT code projects the states on free atoms' orbitals, made orthogonal by Löwdin's method, and our own script averages over energy, so counts and shares are approximate.", "A shell's centre is the mean energy of the middle 80% of its filled states, over all its element's atoms, and its marks are the means around their 10% and 90% points. Its count includes its share of the bonds, so a formally empty shell has one too.", "Energies are from the Fermi level, and states are counted down to −12 eV, or −17 for W 5d. A shell may have gaps between its marks, so its centre is a mean and needn't be a level. Weight in a distant band can pull a mark far out, and the centre too.", "Densities of states are of both spins, and are converged to about 5%, except beside narrow peaks and in dips. Those at the Fermi level are averaged over about 0.1 eV, so beside a steep edge they take in its tail.", "The rest of the states lies in shells that aren't named, such as most elements' outer s, or in no orbital, as between the atoms. Most metals' empty p shells aren't projected on, so their neighbours' counts and shares take in part of that weight.", "These states are calculated without spin–orbit coupling, which would split W 5d.", "The remaining notes are on the crystal's structure and ground state.", "A non-collinear magnetic order, of which none was calculated, may be lower.", "r²SCAN can give a metal moments that are too large, or that the real one lacks, and can choose the wrong order."], "caution": "The crystal's structure or ground state is in some doubt; see the notes after the results.", "values": {"filled_shells": {"W 5d": {"electrons_per_atom": 5.1, "centre_eV": -2.56, "lower_mark_eV": -4.9, "upper_mark_eV": -0.6}, "Mn 3d": {"electrons_per_atom": 5.8, "centre_eV": -2.77, "lower_mark_eV": -4.6, "upper_mark_eV": -0.8}}, "states_at_the_fermi_level_per_eV_per_atom": 0.68, "mean_states_per_eV_per_atom_in_ranges_from_the_fermi_level": {"−1.5 to 0 eV": 0.97, "−0.3 to 0 eV": 0.82, "0 to 0.3 eV": 0.81, "0 to 1.5 eV": 0.93}, "shares_at_the_fermi_level_percent": {"Mn 3d": 62, "W 5d": 32, "the rest": 6}, "states_at_the_fermi_level_per_eV_per_atom_of_its_element": {"W 5d": 0.66, "Mn 3d": 0.63}}, "structure": {"cell": {"a": 4.839, "c": 7.79}, "sites": [["W", "4f", "1/3", "2/3", 0.0711], ["Mn", "2a", 0, 0, 0], ["Mn", "6h", 0.8267, 0.6534, 0.25]], "relaxed_in": "r²SCAN", "starting_structure": "a calculated one from the Open Quantum Materials Database"}, "ground_state": {"method": "r²SCAN", "program": "our DFT code", "energy_above_hull_meV_per_atom": 104, "magnetic_order": "antiferromagnetic"}, "notes_on_the_results": {"notes": ["Within 1.5 eV of the Fermi level the density of states, per eV and atom and averaged over about 0.1 eV, is highest (1.20) at the lower end of that range. Within 1.5 eV of the Fermi level it is lowest (0.67) at +0.05 eV.", "The remaining notes are on the crystal's structure and ground state.", "In its magnetic order, a distortion shifts atoms by up to 0.04 Å, which is averaged out in the structure that is given."]}, "run_times": {"this_property": ["Our DFT code, r²SCAN single point with density of states (24 atoms, 200 k-points, 1,008-point k-mesh for the density of states, spin-polarised): 2.5 min on 16 vCPUs (AMD EPYC)."]}}